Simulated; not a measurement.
{"formula": "SiC", "space_group": "P3m1", "property": "vacancy", "of": {"defect": "Si vacancy", "site": ["Si", "1c", "2/3", "1/3", 0.9474], "charge": 0}, "method": {"name": "r²SCAN supercell, relaxed in a fixed cell", "program": "dft", "known_error": "In 25 pure metals the vacancy's energy was 0.3 eV from the measured one on average and up to 1.1 eV off, and five vacancies other than O's in compounds with a gap were 0.2 to 1.1 eV too low; no alloy or metallic compound was checked, and of magnetic compounds only two oxides, whose O vacancies were 0.3 and 0.9 eV too high."}, "notes": ["Those differ slightly, which adds to the error of any difference between the runs, and can by itself fail a check.", "It is in a supercell of 342 atoms that repeats every 9.2 Å.", "In the compound the chemical potential of Si is at most its element's, and wherever it is lower, the vacancy costs less by as much.", "Only the neutral defect was calculated, though in a crystal with a gap a charged one may cost less.", "An element's sites are numbered in the order in which the structure lists them.", "The remaining notes are on the crystal's structure and ground state.", "The gap in r²SCAN is typically 20 to 30% too narrow, by our tests."], "structure": {"cell": {"a": 3.078, "c": 47.85}, "sites": [["Si", "1a", 0, 0, 0], ["Si", "1a", 0, 0, 0.1053], ["Si", "1a", 0, 0, 0.2106], ["Si", "1a", 0, 0, 0.3159], ["Si", "1a", 0, 0, 0.5264], ["Si", "1a", 0, 0, 0.6842], ["Si", "1a", 0, 0, 0.8947], ["Si", "1b", "1/3", "2/3", 0.0527], ["Si", "1b", "1/3", "2/3", 0.2632], ["Si", "1b", "1/3", "2/3", 0.4211], ["Si", "1b", "1/3", "2/3", 0.6316], ["Si", "1b", "1/3", "2/3", 0.7368], ["Si", "1b", "1/3", "2/3", 0.8421], ["Si", "1c", "2/3", "1/3", 0.1579], ["Si", "1c", "2/3", "1/3", 0.3684], ["Si", "1c", "2/3", "1/3", 0.4737], ["Si", "1c", "2/3", "1/3", 0.579], ["Si", "1c", "2/3", "1/3", 0.7895], ["Si", "1c", "2/3", "1/3", 0.9474], ["C", "1a", 0, 0, 0.0395], ["C", "1a", 0, 0, 0.1447], ["C", "1a", 0, 0, 0.25], ["C", "1a", 0, 0, 0.3553], ["C", "1a", 0, 0, 0.5659], ["C", "1a", 0, 0, 0.7238], ["C", "1a", 0, 0, 0.9342], ["C", "1b", "1/3", "2/3", 0.0922], ["C", "1b", "1/3", "2/3", 0.3028], ["C", "1b", "1/3", "2/3", 0.4607], ["C", "1b", "1/3", "2/3", 0.671], ["C", "1b", "1/3", "2/3", 0.7763], ["C", "1b", "1/3", "2/3", 0.8816], ["C", "1c", "2/3", "1/3", 0.1975], ["C", "1c", "2/3", "1/3", 0.4079], ["C", "1c", "2/3", "1/3", 0.5132], ["C", "1c", "2/3", "1/3", 0.6185], ["C", "1c", "2/3", "1/3", 0.8291], ["C", "1c", "2/3", "1/3", 0.987]], "relaxed_in": "r²SCAN", "starting_structure": "a measured one from the Crystallography Open Database"}, "values": {"formation_energy_with_its_atom_put_in_its_element_eV": 7.55, "the_same_with_no_atom_moved_eV": 8.37, "element_as": "Si (space group Fd-3m)", "change_of_net_moment_muB": 0.0}, "ground_state": {"method": "r²SCAN", "program": "dft", "energy_above_hull_meV_per_atom": 0, "magnetic_order": "none"}, "notes_on_the_results": {"notes": ["Of the sites that DFT relaxed, the cheapest is Si19.", "Relaxing moves the nearest atoms: 4 C by 0.19 Å outwards.", "Some of its spins oppose each other, with up to 0.4 μB on one atom. The crystal's gap in r²SCAN is 2.34 eV, and the vacancy leaves 2.0 empty states in it, about 1.2 eV above the valence band, and 2.0 empty states in it, about 1.8 eV above the valence band (from 1.7 to 2.2 eV in this cell).", "A learned potential (PET-OMat) gave DFT its first guesses, and found no other low minimum by pushing the atoms around this vacancy. Some other sites ended in another state of the spins, and might lie about as low in this one's. Also relaxed: Si10, at the same energy (its largest move is C's 0.20 Å); Si6, at the same energy (its largest move is C's 0.20 Å); Si18, 0.01 eV higher (its largest move is C's 0.20 Å); Si5, 0.01 eV higher; Si9, 0.01 eV higher; Si14, 0.01 eV higher; Si8, 0.01 eV higher; Si11, 0.03 eV higher; Si15, 0.03 eV higher; Si1, 0.06 eV higher; Si12, 0.06 eV higher; Si2, 0.06 eV higher; and 6 more."]}, "run_times": {"this_property": ["Choice of a supercell: 1 s on 16 vCPUs (AMD EPYC).", "The learned potential PET-OMat, relaxations of a supercell with a vacancy (341 atoms, 19 defect positions): 10 min on 16 vCPUs (AMD EPYC).", "r²SCAN relaxation in a fixed cell, 38 runs (341 atoms, 4 k-points): from 54 s (5 steps) to 2.3 min (spin-polarised, 5 steps) on 16 vCPUs (AMD EPYC), summing to 60 min.", "r²SCAN single point, 43 runs: from 8 s (38 atoms, 81 k-points) to 2.4 min (341 atoms, 4 k-points, spin-polarised) on 16 vCPUs (AMD EPYC), summing to 73 min.", "r²SCAN single point (38 atoms, 36 k-points): 13 s on 4 vCPUs (AMD EPYC).", "r²SCAN single point, 58 runs (341 atoms, spin-polarised): from 1.8 min (4 k-points) to 17 min (9 k-points) on 16 vCPUs (Intel Xeon), summing to 4.8 h.", "r²SCAN relaxation in a fixed cell, 15 runs (4 k-points, 4 steps): from 2.1 min (342 atoms) to 12 min (341 atoms, spin-polarised) on 16 vCPUs (Intel Xeon), summing to 87 min.", "r²SCAN single point (341 atoms, 4 k-points, spin-polarised): 7.0 min on 16 vCPUs (AMD EPYC).", "Together these used 140 vCPU-hours.", "Its runs, timed or not, include those on the perfect crystal, but not any shared ones behind its element's energy."]}}